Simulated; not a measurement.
{"formula": "Li2CN2", "space_group": "I4/mmm", "property": "point defect", "of": {"defect": "Ca on Li's site"}, "method": {"name": "HSE06 supercell at one k-point, with the atoms held where r²SCAN left them after a search in PBEsol, and corrected for its size", "program": "VASP 6.6.1, with our DFT code for the band gap and the permittivities, and pydefect 0.10.1 for the correction"}, "notes": ["Charges from +1 to −1 were calculated, in a supercell of 80 atoms whose images lie 10.3 Å apart. There, at one mean-value k-point, away from Γ, VASP relaxed eleven defect structures with PBEsol, and then, with r²SCAN, the best at each charge that the defect held. A relaxation stops, often at its first step in the second functional, once it is predicted to gain under 4 meV more in the first or 8 meV in the second, and that gain is counted. One that runs out of steps may have up to 50 meV left. The size correction (after Kumagai and Oba) uses a static permittivity of 4.0 to 7.0 by axis.", "Only the nearest neighbours are listed, so longer bonds may be left out.", "The remaining notes are on the crystal's structure and ground state.", "The gap in r²SCAN is typically 20 to 30% too narrow, by our tests."], "caution": "Some of these results are doubtful; see the notes after them.", "structure": {"cell": {"a": 3.656, "c": 8.705}, "sites": [["Li", "4d", 0, 0.5, 0.25], ["C", "2a", 0, 0, 0], ["N", "4e", 0, 0, 0.141]], "relaxed_in": "r²SCAN", "starting_structure": "a measured one from the Crystallography Open Database"}, "values": {"host_band_gap_eV": 4.89, "stable_charges": [1, 0, -1], "transition_levels": [{"charges": "+1/0", "above_valence_band_eV": 4.18, "below_conduction_band_eV": 0.72}, {"charges": "0/-1", "above_valence_band_eV": 4.39, "below_conduction_band_eV": 0.51}]}, "ground_state": {"method": "r²SCAN", "program": "our DFT code", "energy_above_hull_meV_per_atom": 0, "magnetic_order": "none"}, "notes_on_the_results": {"notes": ["VASP then ran HSE06 on three of the defect's structures and on the perfect cell, with the atoms held. Those are the states that were stable in r²SCAN or might become so, and the hybrid hasn't tested any other charge. The valence-band top is the perfect cell's highest level, moved by r²SCAN's step from its k-point to the true top, and the gap of 4.9 eV is HSE06's by our DFT code.", "As the Fermi level rises through the gap, the defect's charge goes from +1 to 0, then −1. (+1/0) lies 4.18 eV above the valence-band top and 0.72 eV below the conduction-band bottom. (0/−1) lies 4.39 eV above the valence-band top and 0.51 eV below the conduction-band bottom.", "Counting from the valence-band top, the study from r²SCAN's energies, in the same gap, has (+1/0) at 4.06 eV; (0/−1) at 4.34 eV.", "At a charge of +1, it has 4 N at 2.28 Å and 2 C at 2.72 Å, where Li had 4 N at 2.06 Å and 2 C at 2.84 Å, and lies 0.5 Å off the site. At a charge of 0, with one unpaired electron and 61% of the atoms' spin on one Ca and two N, it has 4 N at 2.30 to 2.39 Å, 2 C at 2.71 Å and 4 Li at 2.76 to 2.80 Å, where Li had 4 N at 2.06 Å, 4 Li at 2.59 Å and 2 C at 2.84 Å, and lies 0.5 Å off the site. At a charge of −1, it has 4 N at 2.24 to 2.36 Å and 1 C at 2.40 Å, where Li had 4 N at 2.06 Å, and lies 0.4 Å off the site.", "At a charge of −1, HSE06 leaves a force of 0.9 eV/Å, net of any in the perfect cell, on an atom, so that state might gain up to some tenths of an eV by relaxing.", "The charge 0 is stable by only 0.10 eV, which is within this method's error, so it may not be stable at all. HSE06 often makes so wide a gap too narrow, by a few tenths of an eV or, in the widest, by over 2 eV, so levels may lie further from one edge or both than is given, and one just inside the true gap may be missed.", "The remaining notes are on the crystal's structure and ground state.", "Learned potentials relaxed some other structures of this formula and put them higher, and DFT didn't calculate them, so one may still be lower."], "on_the_method": {"known_error": "Twenty donors' levels were 0.13 eV from measured ones on average, but the eight deeper than 0.1 eV were 0.3 off and the worst 1.2."}}, "run_times": {"this_property": ["Our DFT code, r²SCAN single point (5 atoms, 147 k-points): 4 s on 4 vCPUs (AMD EPYC).", "Our DFT code, HSE06 single point with band energies (5 atoms, 75 k-points, bands at 1 k-point): 4 s on 16 vCPUs (AMD EPYC).", "Our DFT code, r²SCAN single point with band energies (5 atoms, 432 k-points, bands at 4 k-points): 5 s on 4 vCPUs (AMD EPYC).", "Our DFT code, r²SCAN DFPT Γ-point phonons, permittivity and Born charges with their ground state (5 atoms, 147 k-points, further k-points of its own for the field's response): 12 s on 4 vCPUs (AMD EPYC).", "pydefect, finite-size charge corrections, 11 runs: 2 to 4 s each on 4 vCPUs (AMD EPYC), summing to 31 s.", "Its runs, timed or not, include those on the perfect crystal, and the semilocal search for the defect's structures."]}}